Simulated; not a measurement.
{"material": "amorphous Hf₀.₆La₀.₄O₁.₈ on Si", "family": "amorphous insulators on silicon, germanium and other cubic channels", "design": {"channel": "Si", "host": "Hf", "guest": "La", "share": 0.4, "nitrogen": 0}, "what": "one periodic stack of amorphous Hf₀.₆La₀.₄O₁.₈ and Si(001), with two interfaces", "formula": "Hf24La16O88Si88", "method": "A stack is periodic, with two abrupt interfaces on Si(001), and has no native oxide, interlayer, hydrogen or fixed charge. The insulator has just enough extra anions to take the electrons of the faces' cut bonds. The insulator was melted and quenched between the faces by the learned potential PET-MAD, with every mass set to 25 u, under restraints that keep the channel whole, its back bonds free of anions, the anions apart and the film unpolarised. Then r²SCAN relaxed it for up to about eight steps at one k-point, with the channel's inner planes held, and lined up the two sides by the potentials at their atoms. The insulator's edges are medians over 6 cells of the glass alone, which PET-MAD quenched and r²SCAN relaxed. They are from PBE0 with 1/ε∞ of exact exchange, in one snapshot of PET-MAD's zero-point and 300 K vibrations. The channel's edges are HSE06's at r²SCAN's lattice, with the valence edge raised as spin–orbit coupling raises r²SCAN's. The code is our DFT code, but for the channel's lattice and spin–orbit shift and the glass's ε∞, which are VASP's.", "check_against_measurements": {"summary": "This method failed its check, against internal photoemission from one group on 12 channels and photoemission from seven groups on silicon. Between channels, a change in the insulator's conduction edge over the channel's valence edge was 0.68 eV off (root mean square), where 0.5 was allowed and predicting no change gives 0.70. A change of insulator was 0.69 eV off for electrons, against 0.64, and 0.87 for holes, against 0.92. Without silica, both were about twice as far off as predicting no change. Against internal photoemission, the conduction edges of insulators other than silica lay 0.5 eV too low on silicon, on average, and 0.5 eV too high on germanium. Barriers for holes were 0.7 eV too high on average, and Al₂O₃'s and HfO₂'s on silicon 0.9 to 2.3 eV too high. Nine of the alloy channels weren't compared, SiGe among them. The channel's gap, which the barrier for electrons subtracts, is unchecked, as are the density, the permittivity and the bonds.", "properties": {}}, "caveats": ["The potential feels no long-range field, and it sets where the ions near the interface end up, and so the interface's dipole. Melting eight pairs again in r²SCAN moved their mean barriers by up to 0.7 eV, and the standard errors leave that out.", "A stack has a gap if r²SCAN gives it over 0.3 eV at its one k-point. The others are averaged in, and the mean is unsound if they are the majority.", "By our own rule, a cell is partly crystallised if its cations' strongest Bragg peak is over half a perfect crystal's. Glassy ones have 0.15 to 0.4 of it, and some lie between.", "The hybrid's gaps of these glasses can miss those of real films by about 2 eV either way. Silica's is 9.9 eV against a measured 8.9 (Afanas'ev and Stesmans, 2000)."], "against_photoemission": "This very pair wasn't compared. In the check's HfO₂ on Si, the insulator's conduction edge over the channel's valence edge is 0.65 eV below the median of 3 series of measurements (whose values span 0.1 eV), and the barrier for holes is 1.12 eV above the median of 6 series of measurements (whose values span 0.6 eV). In the check's Hf₀.₇Si₀.₃O₂ on Si, the insulator's conduction edge over the channel's valence edge is 0.37 eV below the median of 2 series of measurements (whose values span 0.5 eV), and the barrier for holes is 1.20 eV above the median of 2 series of measurements (whose values span 0.6 eV). In the check's Hf₀.₉Si₀.₁O₂ on Si, the insulator's conduction edge over the channel's valence edge is 0.25 eV below one group's measured value, and the barrier for holes is 0.63 eV above one group's measured value. This design may miss by another amount.", "this_stack": {"electron_barrier_ev": 1.675, "hole_barrier_ev": 3.043, "r2scan_gap_at_one_k_point_ev": 1.225}, "mean_of_all_stacks": {"electron_barrier_ev": 1.727, "hole_barrier_ev": 2.992, "percent_with_a_gap": 100.0}, "partly_crystallised": false, "strongest_bragg_peak_of_the_cations": 0.283, "mean_atom_of_the_channel_faces": {"bonds_to_insulator_anions": 2.0, "bonds_to_insulator_cations": 0.0, "bonds_along_the_face": 0.0, "share_with_under_four_bonds": 0.0}, "largest_force_left_ev_angstrom": 0.05, "quench_ps": 13.8, "structure_from_learned_potential": {"lattice_angstrom": [[10.88, 0.0, 0.0], [0.0, 10.88, 0.0], [0.0, 0.0, 31.271]], "sites_fractional": [["Si", 0.9689, 0.9685, 0.4382], ["Si", 0.263, 0.2473, 0.4313], ["Si", 0.9827, 0.459, 0.4337], ["Si", 0.2556, 0.768, 0.4412], ["Si", 0.4702, 0.9762, 0.439], ["Si", 0.7554, 0.2728, 0.4384], ["Si", 0.4694, 0.4587, 0.436], ["Si", 0.758, 0.7539, 0.4339], ["Si", 0.1215, 0.3588, 0.3892], ["Si", 0.3764, 0.1126, 0.3899], ["Si", 0.1191, 0.8715, 0.3939], ["Si", 0.3674, 0.6207, 0.3978], ["Si", 0.6184, 0.3698, 0.3908], ["Si", 0.8632, 0.12, 0.3972], ["Si", 0.6151, 0.8698, 0.3948], ["Si", 0.8751, 0.6142, 0.3924], ["Si", 0.9907, 0.2382, 0.3486], ["Si", 0.2438, 0.995, 0.3481], ["Si", 0.9979, 0.7452, 0.3489], ["Si", 0.2459, 0.4983, 0.3498], ["Si", 0.4976, 0.2437, 0.3472], ["Si", 0.7432, 0.9963, 0.3505], ["Si", 0.4937, 0.7432, 0.3505], ["Si", 0.7452, 0.4971, 0.3481], ["Si", 0.125, 0.125, 0.3044], ["Si", 0.375, 0.375, 0.3044], ["Si", 0.125, 0.625, 0.3044], ["Si", 0.375, 0.875, 0.3044], ["Si", 0.625, 0.125, 0.3044], ["Si", 0.875, 0.375, 0.3044], ["Si", 0.625, 0.625, 0.3044], ["Si", 0.875, 0.875, 0.3044], ["Si", 0.0, 0.0, 0.2609], ["Si", 0.25, 0.25, 0.2609], ["Si", 0.0, 0.5, 0.2609], ["Si", 0.25, 0.75, 0.2609], ["Si", 0.5, 0.0, 0.2609], ["Si", 0.75, 0.25, 0.2609], ["Si", 0.5, 0.5, 0.2609], ["Si", 0.75, 0.75, 0.2609], ["Si", 0.125, 0.375, 0.2174], ["Si", 0.375, 0.125, 0.2174], ["Si", 0.125, 0.875, 0.2174], ["Si", 0.375, 0.625, 0.2174], ["Si", 0.625, 0.375, 0.2174], ["Si", 0.875, 0.125, 0.2174], ["Si", 0.625, 0.875, 0.2174], ["Si", 0.875, 0.625, 0.2174], ["Si", 0.0, 0.25, 0.174], ["Si", 0.25, 0.0, 0.174], ["Si", 0.0, 0.75, 0.174], ["Si", 0.25, 0.5, 0.174], ["Si", 0.5, 0.25, 0.174], ["Si", 0.75, 0.0, 0.174], ["Si", 0.5, 0.75, 0.174], ["Si", 0.75, 0.5, 0.174], ["Si", 0.125, 0.125, 0.1305], ["Si", 0.375, 0.375, 0.1305], ["Si", 0.125, 0.625, 0.1305], ["Si", 0.375, 0.875, 0.1305], ["Si", 0.625, 0.125, 0.1305], ["Si", 0.875, 0.375, 0.1305], ["Si", 0.625, 0.625, 0.1305], ["Si", 0.875, 0.875, 0.1305], ["Si", 0.0022, 0.0026, 0.0857], ["Si", 0.2501, 0.2484, 0.0854], ["Si", 0.9991, 0.5036, 0.0852], ["Si", 0.2485, 0.7489, 0.0874], ["Si", 0.5062, 0.0008, 0.0856], ["Si", 0.7536, 0.2445, 0.0852], ["Si", 0.5054, 0.4969, 0.0875], ["Si", 0.7456, 0.7524, 0.0862], ["Si", 0.1285, 0.3783, 0.0412], ["Si", 0.3825, 0.1261, 0.0418], ["Si", 0.1246, 0.8732, 0.0429], ["Si", 0.3804, 0.6254, 0.0464], ["Si", 0.6273, 0.3706, 0.0426], ["Si", 0.8828, 0.1248, 0.0385], ["Si", 0.6348, 0.8825, 0.0392], ["Si", 0.8648, 0.6272, 0.042], ["Si", 0.9803, 0.2839, 0.9969], ["Si", 0.2771, 0.9762, 0.0028], ["Si", 0.9838, 0.76, 0.0004], ["Si", 0.2846, 0.4794, 0.0018], ["Si", 0.4929, 0.2643, 0.9962], ["Si", 0.79, 0.9762, 0.9919], ["Si", 0.4856, 0.767, 0.0028], ["Si", 0.7579, 0.4831, 0.9967], ["O", 0.5687, 0.2762, 0.709], ["La", 0.5513, 0.6539, 0.5261], ["O", 0.2277, 0.5328, 0.865], ["O", 0.7584, 0.9933, 0.7657], ["O", 0.1409, 0.8771, 0.5692], ["O", 0.5433, 0.4773, 0.8558], ["O", 0.5361, 0.6996, 0.9611], ["Hf", 0.6245, 0.1199, 0.7342], ["La", 0.4875, 0.5321, 0.9251], ["O", 0.3941, 0.3797, 0.9855], ["Hf", 0.1618, 0.1593, 0.7179], ["O", 0.5635, 0.7462, 0.8386], ["Hf", 0.6282, 0.1059, 0.9042], ["O", 0.6332, 0.2026, 0.5797], ["La", 0.3439, 0.689, 0.8191], ["O", 0.2642, 0.7027, 0.6212], ["La", 0.8815, 0.43, 0.8982], ["O", 0.7162, 0.9687, 0.6166], ["Hf", 0.2778, 0.5138, 0.6304], ["Hf", 0.0712, 0.2222, 0.6092], ["La", 0.126, 0.132, 0.903], ["O", 0.9151, 0.1089, 0.589], ["O", 0.6173, 0.7083, 0.5959], ["Hf", 0.165, 0.6518, 0.9146], ["O", 0.9493, 0.8466, 0.6398], ["Hf", 0.6812, 0.877, 0.8127], ["O", 0.6135, 0.4674, 0.5615], ["O", 0.4519, 0.46, 0.6363], ["O", 0.5095, 0.9742, 0.9134], ["O", 0.2128, 0.0995, 0.7812], ["O", 0.307, 0.8517, 0.7783], ["O", 0.6863, 0.2491, 0.4832], ["Hf", 0.4127, 0.9374, 0.7327], ["O", 0.3278, 0.3291, 0.7932], ["O", 0.0831, 0.8061, 0.8175], ["O", 0.9229, 0.5341, 0.7285], ["Hf", 0.9679, 0.493, 0.6026], ["O", 0.4819, 0.6203, 0.7675], ["Hf", 0.134, 0.9173, 0.7679], ["O", 0.7674, 0.1382, 0.687], ["O", 0.3815, 0.0412, 0.6038], ["O", 0.0287, 0.3626, 0.5626], ["O", 0.1418, 0.8385, 0.9085], ["O", 0.9816, 0.0184, 0.8658], ["O", 0.0238, 0.2597, 0.9481], ["O", 0.0496, 0.8109, 0.7255], ["O", 0.7016, 0.0201, 0.8511], ["O", 0.8925, 0.8673, 0.9783], ["La", 0.4291, 0.4198, 0.7333], ["La", 0.8706, 0.9406, 0.7031], ["Hf", 0.5765, 0.3083, 0.531], ["O", 0.3617, 0.8722, 0.4524], ["O", 0.5646, 0.8646, 0.7596], ["O", 0.8749, 0.3894, 0.9859], ["La", 0.1514, 0.8596, 0.6535], ["O", 0.3721, 0.8626, 0.985], ["Hf", 0.1809, 0.3932, 0.8286], ["O", 0.8786, 0.8388, 0.5537], ["O", 0.091, 0.1045, 0.6599], ["O", 0.1363, 0.1243, 0.5592], ["O", 0.7313, 0.6951, 0.769], ["O", 0.2483, 0.0276, 0.9544], ["O", 0.8709, 0.8528, 0.4465], ["O", 0.6278, 0.548, 0.691], ["O", 0.7521, 0.2646, 0.8754], ["Hf", 0.3532, 0.152, 0.8211], ["O", 0.2178, 0.1935, 0.4766], ["O", 0.193, 0.7302, 0.4877], ["La", 0.433, 0.224, 0.6371], ["O", 0.7891, 0.506, 0.8345], ["O", 0.4451, 0.7931, 0.6913], ["O", 0.2702, 0.5226, 0.6961], ["O", 0.2516, 0.2539, 0.8651], ["Hf", 0.0941, 0.4808, 0.7164], ["O", 0.8695, 0.368, 0.4478], ["La", 0.9382, 0.6334, 0.7942], ["O", 0.5167, 0.2005, 0.8531], ["La", 0.2099, 0.3714, 0.525], ["O", 0.344, 0.7239, 0.8967], ["O", 0.55, 0.2242, 0.9507], ["O", 0.052, 0.6719, 0.9665], ["La", 0.5095, 0.8878, 0.6253], ["O", 0.727, 0.6944, 0.4807], ["O", 0.3529, 0.365, 0.4455], ["Hf", 0.989, 0.8365, 0.8702], ["O", 0.0123, 0.9894, 0.4878], ["O", 0.6938, 0.3525, 0.6406], ["O", 0.7483, 0.0412, 0.9479], ["O", 0.3094, 0.5439, 0.5598], ["O", 0.0145, 0.3266, 0.8452], ["O", 0.8153, 0.5912, 0.6134], ["La", 0.7659, 0.3837, 0.7135], ["O", 0.0052, 0.0489, 0.7516], ["Hf", 0.6345, 0.3227, 0.8304], ["La", 0.3312, 0.0446, 0.5312], ["O", 0.3006, 0.0094, 0.8626], ["O", 0.0825, 0.5194, 0.6497], ["O", 0.0546, 0.6185, 0.5632], ["O", 0.4717, 0.0876, 0.7721], ["O", 0.9196, 0.3148, 0.6333], ["O", 0.8347, 0.7985, 0.8367], ["O", 0.6203, 0.4323, 0.7761], ["O", 0.002, 0.6396, 0.8809], ["Hf", 0.2406, 0.7169, 0.556], ["O", 0.2301, 0.3332, 0.6129], ["O", 0.7208, 0.2298, 0.7804], ["O", 0.2627, 0.5404, 0.9547], ["O", 0.0563, 0.3088, 0.7263], ["O", 0.4051, 0.2598, 0.5412], ["O", 0.2371, 0.9741, 0.7105], ["Hf", 0.3455, 0.9064, 0.9122], ["O", 0.1387, 0.5218, 0.7792], ["O", 0.3086, 0.2443, 0.6981], ["O", 0.5002, 0.039, 0.4839], ["O", 0.5148, 0.0362, 0.6877], ["O", 0.0483, 0.5058, 0.4772], ["O", 0.7143, 0.793, 0.6765], ["Hf", 0.6005, 0.7151, 0.7189], ["La", 0.9623, 0.692, 0.5022], ["Hf", 0.0024, 0.9859, 0.5513], ["O", 0.7079, 0.5054, 0.9481], ["Hf", 0.7938, 0.7981, 0.6112], ["O", 0.3991, 0.8042, 0.5478], ["La", 0.8854, 0.1313, 0.8119], ["Hf", 0.632, 0.517, 0.6246], ["O", 0.5237, 0.4743, 0.4842], ["Hf", 0.6312, 0.59, 0.8113], ["Hf", 0.7697, 0.1782, 0.6223]]}, "structure_after_r2scan": {"lattice_angstrom": [[10.88, 0.0, 0.0], [0.0, 10.88, 0.0], [0.0, 0.0, 31.271]], "sites_fractional": [["Si", 0.9711, 0.9748, 0.4369], ["Si", 0.265, 0.2522, 0.4305], ["Si", 0.984, 0.4655, 0.4334], ["Si", 0.2574, 0.7748, 0.44], ["Si", 0.4725, 0.9816, 0.4376], ["Si", 0.7574, 0.2788, 0.4381], ["Si", 0.4706, 0.4643, 0.4356], ["Si", 0.7616, 0.7592, 0.433], ["Si", 0.1215, 0.3626, 0.3892], ["Si", 0.3778, 0.1171, 0.3891], ["Si", 0.12, 0.8763, 0.3931], ["Si", 0.3679, 0.6253, 0.3976], ["Si", 0.6193, 0.3737, 0.3908], ["Si", 0.8635, 0.1247, 0.397], ["Si", 0.6168, 0.8729, 0.3944], ["Si", 0.8762, 0.6185, 0.3918], ["Si", 0.9919, 0.2406, 0.3483], ["Si", 0.246, 0.9975, 0.3476], ["Si", 0.9995, 0.7475, 0.3484], ["Si", 0.2474, 0.4996, 0.3495], ["Si", 0.5, 0.2466, 0.3469], ["Si", 0.7453, 0.9985, 0.3501], ["Si", 0.495, 0.7453, 0.3501], ["Si", 0.7468, 0.4989, 0.3479], ["Si", 0.125, 0.125, 0.3044], ["Si", 0.375, 0.375, 0.3044], ["Si", 0.125, 0.625, 0.3044], ["Si", 0.375, 0.875, 0.3044], ["Si", 0.625, 0.125, 0.3044], ["Si", 0.875, 0.375, 0.3044], ["Si", 0.625, 0.625, 0.3044], ["Si", 0.875, 0.875, 0.3044], ["Si", 0.0, 0.0, 0.2609], ["Si", 0.25, 0.25, 0.2609], ["Si", 0.0, 0.5, 0.2609], ["Si", 0.25, 0.75, 0.2609], ["Si", 0.5, 0.0, 0.2609], ["Si", 0.75, 0.25, 0.2609], ["Si", 0.5, 0.5, 0.2609], ["Si", 0.75, 0.75, 0.2609], ["Si", 0.125, 0.375, 0.2174], ["Si", 0.375, 0.125, 0.2174], ["Si", 0.125, 0.875, 0.2174], ["Si", 0.375, 0.625, 0.2174], ["Si", 0.625, 0.375, 0.2174], ["Si", 0.875, 0.125, 0.2174], ["Si", 0.625, 0.875, 0.2174], ["Si", 0.875, 0.625, 0.2174], ["Si", 0.0, 0.25, 0.174], ["Si", 0.25, 0.0, 0.174], ["Si", 0.0, 0.75, 0.174], ["Si", 0.25, 0.5, 0.174], ["Si", 0.5, 0.25, 0.174], ["Si", 0.75, 0.0, 0.174], ["Si", 0.5, 0.75, 0.174], ["Si", 0.75, 0.5, 0.174], ["Si", 0.125, 0.125, 0.1305], ["Si", 0.375, 0.375, 0.1305], ["Si", 0.125, 0.625, 0.1305], ["Si", 0.375, 0.875, 0.1305], ["Si", 0.625, 0.125, 0.1305], ["Si", 0.875, 0.375, 0.1305], ["Si", 0.625, 0.625, 0.1305], ["Si", 0.875, 0.875, 0.1305], ["Si", 0.0024, 0.0029, 0.0859], ["Si", 0.2505, 0.2496, 0.0856], ["Si", 0.9994, 0.5039, 0.0855], ["Si", 0.2479, 0.7503, 0.0873], ["Si", 0.5059, 0.0019, 0.0859], ["Si", 0.7531, 0.246, 0.0854], ["Si", 0.5042, 0.4985, 0.0876], ["Si", 0.7464, 0.7526, 0.0863], ["Si", 0.1301, 0.3809, 0.0415], ["Si", 0.3844, 0.1296, 0.042], ["Si", 0.1258, 0.8755, 0.0423], ["Si", 0.3806, 0.6283, 0.0463], ["Si", 0.6282, 0.3742, 0.0429], ["Si", 0.8835, 0.1276, 0.0392], ["Si", 0.6353, 0.8851, 0.0399], ["Si", 0.8675, 0.6285, 0.0421], ["Si", 0.982, 0.2862, 0.9977], ["Si", 0.2791, 0.9809, 0.0029], ["Si", 0.9846, 0.7625, 0.0002], ["Si", 0.2853, 0.4835, 0.0016], ["Si", 0.4946, 0.2696, 0.9965], ["Si", 0.7901, 0.9802, 0.9932], ["Si", 0.4871, 0.771, 0.0032], ["Si", 0.7609, 0.4852, 0.9973], ["O", 0.5788, 0.2901, 0.7084], ["La", 0.5539, 0.6636, 0.5255], ["O", 0.2402, 0.5448, 0.8643], ["O", 0.7661, 0.007, 0.765], ["O", 0.1486, 0.8922, 0.5664], ["O", 0.5583, 0.4892, 0.8567], ["O", 0.5409, 0.706, 0.9615], ["Hf", 0.6342, 0.1337, 0.7332], ["La", 0.4935, 0.539, 0.9255], ["O", 0.3944, 0.3835, 0.9854], ["Hf", 0.1708, 0.1732, 0.7172], ["O", 0.5739, 0.7604, 0.8382], ["Hf", 0.6345, 0.1151, 0.9047], ["O", 0.6394, 0.2173, 0.5803], ["La", 0.3534, 0.7055, 0.8192], ["O", 0.2696, 0.7161, 0.62], ["La", 0.8883, 0.4454, 0.8967], ["O", 0.7245, 0.9799, 0.6151], ["Hf", 0.2855, 0.527, 0.6294], ["Hf", 0.0787, 0.235, 0.6084], ["La", 0.1372, 0.1489, 0.9024], ["O", 0.9223, 0.1234, 0.588], ["O", 0.6244, 0.7207, 0.5954], ["Hf", 0.1726, 0.662, 0.9142], ["O", 0.9592, 0.8609, 0.6392], ["Hf", 0.6911, 0.8904, 0.8123], ["O", 0.6191, 0.4785, 0.5613], ["O", 0.4595, 0.4736, 0.6355], ["O", 0.5157, 0.9851, 0.9133], ["O", 0.2234, 0.1152, 0.7804], ["O", 0.3171, 0.8667, 0.7775], ["O", 0.6896, 0.2562, 0.4835], ["Hf", 0.4226, 0.9513, 0.7318], ["O", 0.3413, 0.3435, 0.7929], ["O", 0.0981, 0.8192, 0.8174], ["O", 0.9331, 0.5476, 0.7272], ["Hf", 0.9751, 0.5065, 0.6027], ["O", 0.4917, 0.6341, 0.7675], ["Hf", 0.144, 0.9318, 0.7676], ["O", 0.7774, 0.1516, 0.6858], ["O", 0.3843, 0.05, 0.6042], ["O", 0.0371, 0.3763, 0.5627], ["O", 0.15, 0.849, 0.9092], ["O", 0.9961, 0.0316, 0.8648], ["O", 0.0279, 0.263, 0.9492], ["O", 0.0577, 0.825, 0.7261], ["O", 0.7105, 0.0324, 0.8514], ["O", 0.8907, 0.8703, 0.9799], ["La", 0.4399, 0.4357, 0.7319], ["La", 0.8815, 0.954, 0.7032], ["Hf", 0.5809, 0.32, 0.5306], ["O", 0.3633, 0.879, 0.4511], ["O", 0.5725, 0.8786, 0.7594], ["O", 0.8766, 0.3909, 0.9865], ["La", 0.1627, 0.8782, 0.6515], ["O", 0.3748, 0.8679, 0.9851], ["Hf", 0.1928, 0.4064, 0.828], ["O", 0.8872, 0.8517, 0.5531], ["O", 0.1003, 0.1174, 0.6592], ["O", 0.143, 0.1385, 0.558], ["O", 0.7403, 0.7112, 0.7689], ["O", 0.2532, 0.0365, 0.9548], ["O", 0.874, 0.8586, 0.4459], ["O", 0.6351, 0.5626, 0.6905], ["O", 0.7615, 0.2792, 0.8739], ["Hf", 0.3631, 0.1645, 0.8207], ["O", 0.2233, 0.1985, 0.4763], ["O", 0.1956, 0.7382, 0.4868], ["La", 0.4389, 0.2364, 0.6356], ["O", 0.8036, 0.5259, 0.8335], ["O", 0.4553, 0.8072, 0.6907], ["O", 0.2789, 0.5358, 0.6949], ["O", 0.2653, 0.2685, 0.8648], ["Hf", 0.1038, 0.493, 0.7159], ["O", 0.8709, 0.3747, 0.4477], ["La", 0.9499, 0.6511, 0.7926], ["O", 0.5256, 0.2104, 0.8531], ["La", 0.2177, 0.3786, 0.5242], ["O", 0.3518, 0.7352, 0.8969], ["O", 0.5524, 0.2336, 0.9505], ["O", 0.0507, 0.6782, 0.9645], ["La", 0.5199, 0.9012, 0.6251], ["O", 0.7295, 0.7013, 0.4801], ["O", 0.3535, 0.3712, 0.4448], ["Hf", 0.0015, 0.8499, 0.8695], ["O", 0.0153, 0.0003, 0.4863], ["O", 0.7051, 0.3691, 0.6398], ["O", 0.7501, 0.0471, 0.9492], ["O", 0.3144, 0.5556, 0.5584], ["O", 0.0277, 0.3375, 0.8462], ["O", 0.8232, 0.6055, 0.613], ["La", 0.7774, 0.3962, 0.7126], ["O", 0.0142, 0.0632, 0.7521], ["Hf", 0.6411, 0.3331, 0.8298], ["La", 0.3362, 0.0508, 0.5308], ["O", 0.3096, 0.0216, 0.8622], ["O", 0.0905, 0.5327, 0.6491], ["O", 0.0601, 0.6327, 0.563], ["O", 0.4822, 0.1015, 0.7715], ["O", 0.9287, 0.3285, 0.6334], ["O", 0.8484, 0.8175, 0.8351], ["O", 0.631, 0.4463, 0.7759], ["O", 0.0132, 0.6514, 0.8788], ["Hf", 0.2443, 0.7283, 0.5548], ["O", 0.2379, 0.3453, 0.6128], ["O", 0.7307, 0.2433, 0.7795], ["O", 0.2634, 0.5447, 0.9545], ["O", 0.0634, 0.3217, 0.7251], ["O", 0.4114, 0.2683, 0.5419], ["O", 0.2462, 0.9881, 0.71], ["Hf", 0.3512, 0.9175, 0.9124], ["O", 0.1485, 0.5329, 0.7785], ["O", 0.3166, 0.2588, 0.6977], ["O", 0.5034, 0.0455, 0.4823], ["O", 0.5245, 0.0504, 0.6868], ["O", 0.0506, 0.5128, 0.4767], ["O", 0.7242, 0.808, 0.6765], ["Hf", 0.6106, 0.73, 0.7187], ["La", 0.965, 0.6998, 0.5018], ["Hf", 0.008, 0.0003, 0.5496], ["O", 0.712, 0.5102, 0.9486], ["Hf", 0.8042, 0.8116, 0.6105], ["O", 0.4034, 0.8144, 0.5459], ["La", 0.8944, 0.1455, 0.8124], ["Hf", 0.6395, 0.5319, 0.6242], ["O", 0.5243, 0.4788, 0.4842], ["Hf", 0.6416, 0.6029, 0.8111], ["Hf", 0.7789, 0.194, 0.6218]]}, "definitions": "The barrier for holes is the channel's valence edge less the insulator's, and that for electrons is the insulator's conduction edge less the channel's. By our own rule, the glass's valence edge passes over one filled level for every 20 anions, which in oxides usually puts it 0.2 to 0.7 eV under the highest, and with nitrogen can put it further. Its conduction edge passes over up to as many empty levels that are spread over fewer than ten atoms.", "run_times": ["r²SCAN and HSE06 on the channel's crystal in our DFT code (8 atoms): 26 s on 16 vCPUs (Intel Xeon).", "melt, quench and vibrations of the glass with PET-MAD, 6 runs (98 atoms): 1,473 to 1,861 s each on 4 vCPUs (AMD EPYC).", "r²SCAN relaxation of the glass in our DFT code, 6 runs (98 atoms): 194 to 507 s each on 16 vCPUs (AMD EPYC, Intel Xeon).", "levels of the glass in our DFT code, once with HSE06 and twice with dielectric-dependent PBE0, 6 runs (98 atoms): 481 to 1,260 s each on 16 vCPUs (AMD EPYC, Intel Xeon).", "melt and quench of the insulator on the channel with PET-MAD, 10 runs (216 atoms): 485 to 1,063 s each on 16 vCPUs (AMD EPYC, Intel Xeon).", "r²SCAN relaxation of the stack in our DFT code, 10 runs (216 atoms): 216 to 613 s each on 16 vCPUs (Intel Xeon)."]}